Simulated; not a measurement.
{"material": "amorphous Ge₀.₆Hf₀.₄O₂ on GaN", "family": "amorphous insulators on GaN and silicon carbide", "design": {"channel": "GaN", "host": "Ge", "guest": "Hf", "share": 0.4, "nitrogen": 0}, "what": "one cell of amorphous Ge₀.₆Hf₀.₄O₂", "formula": "Hf14Ge21O70", "method": "Quenched from the melt with the learned potential PET-MAD, which also gave the vibrations, and relaxed with its cell in r²SCAN (our DFT code). The gap with vibrations is from one snapshot, so its difference from the gap at rest is noisy. A gap is at Γ. It passes over one filled level for every 20 anions, and up to as many empty ones that are spread over fewer than ten atoms. The optical permittivity is from r²SCAN in VASP.", "check_against_measurements": {"summary": "Barriers for holes were compared with 18 photoemission values from three groups, mostly of simple oxides on GaN. A change of insulator within one group's values was 0.63 eV off, against 1.03 eV for predicting no change, but among the metal oxides alone it was hardly better than predicting no change. Barriers for electrons failed the same check (1.6 eV off, no better than no change), and oxynitrides, the interface's own dipole and the other properties are unchecked.", "properties": {"barrier for holes": {"bar": "missed, with an error in a change of 0.63 eV, where 0.5 was allowed and predicting no change gives 1.03", "least_change_taken_as_resolved": "0.65 eV"}}, "failed": {"barrier for electrons": "an error in a change of 1.63 eV, against a bar of 0.50 and 1.60 for predicting no change"}}, "known_limit": "Against 12 measured cases on GaN and SiC, ten of this method's conduction edges were within about 0.8 eV, as often high as low. MgO's was about 3 eV too low, and that of an oxide of Al and Ti 1.5 eV too high. So a change in the barrier for electrons between insulators was no better than predicting none.", "caveats": ["By our own rule, a cell is partly crystallised if its cations' strongest Bragg peak is over half a perfect crystal's. Glassy ones have 0.15 to 0.4 of it, and some lie between.", "The hybrid's gaps of these glasses can miss those of real films by about 2 eV either way. Silica's is 9.9 eV against a measured 8.9 (Afanas'ev and Stesmans, 2000), and MgO's barriers on GaN are 2.3 eV for holes and 0.1 for electrons, against a measured 1.2 and 2.8 (Supardan and colleagues, 2019)."], "quench_ps": 14.4, "partly_crystallised": false, "density_g_cm3": 6.154, "optical_permittivity_zz": 3.414, "gap_ev": {"r2scan": 3.67, "hse06": 4.817, "dielectric_dependent_pbe0": 6.008, "dielectric_dependent_pbe0_with_vibrations": 5.61}, "cations": {"Ge": {"anions_around": 4.429, "median_bond_angstrom": 1.776}, "Hf": {"anions_around": 6.786, "median_bond_angstrom": 2.136}}, "largest_force_left_ev_angstrom": 0.024, "structure_from_learned_potential": {"lattice_angstrom": [[11.263, 0.0, 0.0], [0.0, 11.263, 0.0], [0.0, 0.0, 11.263]], "sites_fractional": [["O", 0.8234, 0.2619, 0.8971], ["O", 0.231, 0.6177, 0.5726], ["O", 0.8033, 0.9143, 0.9889], ["O", 0.2709, 0.0068, 0.9406], ["O", 0.028, 0.7298, 0.6971], ["O", 0.8584, 0.4365, 0.515], ["O", 0.4371, 0.1603, 0.1185], ["Hf", 0.3935, 0.5448, 0.5681], ["Hf", 0.8619, 0.0701, 0.9463], ["O", 0.0222, 0.0194, 0.8942], ["Ge", 0.6655, 0.287, 0.9043], ["O", 0.4829, 0.5012, 0.8399], ["O", 0.2551, 0.4717, 0.7931], ["Hf", 0.9152, 0.7157, 0.2621], ["Hf", 0.3533, 0.2511, 0.5104], ["O", 0.7516, 0.6635, 0.4385], ["Ge", 0.8829, 0.1263, 0.6486], ["O", 0.9495, 0.7414, 0.8956], ["O", 0.0461, 0.0408, 0.3938], ["O", 0.8375, 0.8458, 0.5873], ["Ge", 0.9751, 0.5089, 0.4338], ["Ge", 0.5098, 0.8846, 0.6685], ["Ge", 0.1121, 0.7128, 0.5661], ["O", 0.6321, 0.8745, 0.4104], ["O", 0.9806, 0.1308, 0.0778], ["O", 0.549, 0.2213, 0.8027], ["Ge", 0.3424, 0.6072, 0.8323], ["O", 0.8473, 0.908, 0.3204], ["O", 0.6687, 0.1355, 0.9949], ["O", 0.897, 0.4935, 0.8845], ["Ge", 0.198, 0.8745, 0.2142], ["O", 0.4598, 0.6252, 0.4261], ["O", 0.4128, 0.6685, 0.9639], ["O", 0.4106, 0.077, 0.3404], ["Hf", 0.85, 0.4072, 0.7189], ["O", 0.6573, 0.6132, 0.9646], ["Ge", 0.1132, 0.0028, 0.5295], ["O", 0.7334, 0.7669, 0.1868], ["O", 0.6149, 0.9999, 0.6817], ["Ge", 0.5585, 0.063, 0.0836], ["O", 0.2975, 0.857, 0.3335], ["O", 0.2697, 0.2481, 0.3303], ["O", 0.1578, 0.8551, 0.5295], ["Hf", 0.3602, 0.8593, 0.9585], ["Ge", 0.5095, 0.5009, 0.3483], ["Ge", 0.7154, 0.5246, 0.5099], ["Ge", 0.6041, 0.1538, 0.6668], ["O", 0.4306, 0.8712, 0.7946], ["O", 0.0292, 0.4795, 0.713], ["O", 0.7435, 0.2259, 0.6634], ["Hf", 0.0562, 0.6132, 0.8425], ["O", 0.0054, 0.6625, 0.4629], ["Ge", 0.8926, 0.0482, 0.377], ["Hf", 0.8867, 0.8477, 0.7571], ["O", 0.5003, 0.168, 0.5565], ["O", 0.8944, 0.3576, 0.1113], ["O", 0.4267, 0.8851, 0.539], ["O", 0.583, 0.5205, 0.6002], ["O", 0.2588, 0.0612, 0.5122], ["O", 0.6898, 0.4185, 0.8031], ["O", 0.6361, 0.0212, 0.2132], ["O", 0.0928, 0.476, 0.9954], ["Hf", 0.4004, 0.3388, 0.8319], ["Ge", 0.9378, 0.2298, 0.1887], ["O", 0.3483, 0.4267, 0.0], ["O", 0.4295, 0.6544, 0.7082], ["O", 0.206, 0.4632, 0.2133], ["O", 0.5029, 0.9292, 0.0336], ["O", 0.2561, 0.233, 0.8378], ["O", 0.5623, 0.3529, 0.9972], ["Ge", 0.7121, 0.7928, 0.5175], ["Hf", 0.5141, 0.5263, 0.0275], ["O", 0.7447, 0.7551, 0.8111], ["O", 0.9249, 0.5396, 0.2936], ["O", 0.6526, 0.4504, 0.3844], ["O", 0.8367, 0.1483, 0.272], ["O", 0.7811, 0.5686, 0.6645], ["O", 0.2591, 0.806, 0.095], ["Hf", 0.791, 0.7364, 0.9983], ["O", 0.498, 0.5177, 0.1986], ["O", 0.3956, 0.3657, 0.6516], ["Ge", 0.3195, 0.1372, 0.2204], ["O", 0.9142, 0.6674, 0.101], ["Hf", 0.6304, 0.6035, 0.7646], ["O", 0.4047, 0.4061, 0.427], ["O", 0.1144, 0.4389, 0.443], ["O", 0.8241, 0.0872, 0.5079], ["O", 0.0302, 0.2755, 0.3012], ["O", 0.6069, 0.7628, 0.6309], ["Ge", 0.3547, 0.961, 0.4303], ["Ge", 0.9555, 0.3789, 0.9706], ["Hf", 0.1482, 0.1224, 0.9639], ["Ge", 0.1574, 0.3595, 0.3166], ["O", 0.2138, 0.6954, 0.8565], ["Ge", 0.695, 0.8925, 0.2689], ["O", 0.832, 0.0312, 0.7673], ["O", 0.0193, 0.029, 0.6469], ["O", 0.0484, 0.2769, 0.8941], ["O", 0.1954, 0.2652, 0.5847], ["O", 0.2034, 0.2495, 0.0969], ["Ge", 0.214, 0.4046, 0.069], ["O", 0.9619, 0.2614, 0.6745], ["Hf", 0.1345, 0.3314, 0.7308], ["O", 0.0619, 0.8138, 0.2513], ["O", 0.2052, 0.0353, 0.1813]]}, "structure_after_r2scan": {"lattice_angstrom": [[11.138, -0.39, 0.139], [-0.39, 10.667, 0.086], [0.139, 0.086, 11.7]], "sites_fractional": [["O", 0.8131, 0.2649, 0.8847], ["O", 0.2471, 0.6301, 0.5768], ["O", 0.7742, 0.9036, 0.9924], ["O", 0.2439, 0.001, 0.9647], ["O", 0.0496, 0.7424, 0.6972], ["O", 0.8617, 0.4306, 0.5151], ["O", 0.4494, 0.1607, 0.1492], ["Hf", 0.4243, 0.6232, 0.5435], ["Hf", 0.8346, 0.0649, 0.935], ["O", 0.9967, 0.0032, 0.8709], ["Ge", 0.6538, 0.2828, 0.8946], ["O", 0.4692, 0.4995, 0.8332], ["O", 0.2309, 0.4906, 0.8114], ["Hf", 0.8963, 0.7048, 0.2579], ["Hf", 0.3511, 0.2732, 0.521], ["O", 0.764, 0.6726, 0.44], ["Ge", 0.8772, 0.1222, 0.6423], ["O", 0.9632, 0.7489, 0.8943], ["O", 0.0698, 0.0534, 0.4109], ["O", 0.8536, 0.8558, 0.5907], ["Ge", 0.9879, 0.502, 0.434], ["Ge", 0.4998, 0.8697, 0.6784], ["Ge", 0.1271, 0.7235, 0.5657], ["O", 0.6408, 0.8929, 0.4218], ["O", 0.9615, 0.1062, 0.0557], ["O", 0.5377, 0.2125, 0.7926], ["Ge", 0.3459, 0.6142, 0.8324], ["O", 0.854, 0.8995, 0.3369], ["O", 0.6569, 0.1328, 0.9897], ["O", 0.8971, 0.5037, 0.8768], ["Ge", 0.1999, 0.8502, 0.2272], ["O", 0.5026, 0.6623, 0.3929], ["O", 0.4055, 0.6607, 0.9691], ["O", 0.4221, 0.0245, 0.3543], ["Hf", 0.8518, 0.4068, 0.7141], ["O", 0.6487, 0.6026, 0.9594], ["Ge", 0.1332, 0.0567, 0.5481], ["O", 0.7227, 0.7605, 0.203], ["O", 0.5906, 0.0072, 0.6376], ["Ge", 0.5576, 0.0573, 0.0971], ["O", 0.2782, 0.8117, 0.3517], ["O", 0.2916, 0.2463, 0.3366], ["O", 0.1765, 0.8822, 0.5375], ["Hf", 0.3415, 0.8561, 0.9649], ["Ge", 0.5201, 0.5113, 0.3413], ["Ge", 0.7198, 0.5235, 0.5081], ["Ge", 0.5963, 0.1667, 0.6533], ["O", 0.4357, 0.9019, 0.8077], ["O", 0.0333, 0.4864, 0.7065], ["O", 0.7444, 0.2332, 0.6565], ["Hf", 0.0699, 0.6194, 0.8362], ["O", 0.0196, 0.6599, 0.4748], ["Ge", 0.9171, 0.0499, 0.3805], ["Hf", 0.9157, 0.8598, 0.7527], ["O", 0.513, 0.2299, 0.5488], ["O", 0.8955, 0.3406, 0.0998], ["O", 0.4147, 0.8344, 0.5494], ["O", 0.5748, 0.5278, 0.593], ["O", 0.2979, 0.069, 0.5281], ["O", 0.6838, 0.4197, 0.7977], ["O", 0.65, 0.0238, 0.2102], ["O", 0.0846, 0.4965, 0.0002], ["Hf", 0.3916, 0.3232, 0.8401], ["Ge", 0.9704, 0.2197, 0.1683], ["O", 0.3327, 0.4017, 0.9989], ["O", 0.4447, 0.6802, 0.719], ["O", 0.2251, 0.4653, 0.2056], ["O", 0.4845, 0.9245, 0.0476], ["O", 0.2366, 0.2167, 0.8317], ["O", 0.5376, 0.3387, 0.9777], ["Ge", 0.7281, 0.8102, 0.517], ["Hf", 0.5005, 0.5174, 0.0291], ["O", 0.7609, 0.7452, 0.8045], ["O", 0.9335, 0.5307, 0.3016], ["O", 0.653, 0.4483, 0.3863], ["O", 0.87, 0.129, 0.2608], ["O", 0.7802, 0.5663, 0.6528], ["O", 0.258, 0.7844, 0.108], ["Hf", 0.797, 0.7228, 0.9843], ["O", 0.5047, 0.4994, 0.1961], ["O", 0.3396, 0.3551, 0.6725], ["Ge", 0.3436, 0.1095, 0.2561], ["O", 0.8933, 0.6511, 0.1021], ["Hf", 0.6349, 0.6036, 0.7591], ["O", 0.397, 0.4466, 0.4393], ["O", 0.131, 0.4358, 0.439], ["O", 0.8375, 0.1013, 0.4991], ["O", 0.0413, 0.2801, 0.2908], ["O", 0.6167, 0.7668, 0.6276], ["Ge", 0.3314, 0.923, 0.4533], ["Ge", 0.949, 0.3852, 0.9637], ["Hf", 0.1207, 0.1153, 0.9475], ["Ge", 0.1774, 0.3585, 0.3148], ["O", 0.2307, 0.7246, 0.8548], ["Ge", 0.699, 0.894, 0.2803], ["O", 0.8114, 0.0282, 0.7602], ["O", 0.0157, 0.026, 0.6501], ["O", 0.0415, 0.2901, 0.8807], ["O", 0.1691, 0.2266, 0.578], ["O", 0.1374, 0.2526, 0.0868], ["Ge", 0.1941, 0.4113, 0.0675], ["O", 0.9629, 0.2629, 0.6733], ["Hf", 0.1387, 0.3355, 0.7218], ["O", 0.0499, 0.806, 0.2472], ["O", 0.2167, 0.0205, 0.2123]]}, "run_times": ["r²SCAN and HSE06 on the channel's crystal in our DFT code (4 atoms): 11 s on 16 vCPUs (Intel Xeon).", "melt, quench and vibrations of the glass with PET-MAD, 6 runs (105 atoms): 1,406 to 3,034 s each on 4 vCPUs (AMD EPYC).", "r²SCAN relaxation of the glass in our DFT code, 6 runs (105 atoms): 197 to 761 s each on 16 vCPUs (Intel Xeon).", "levels of the glass in our DFT code, once with HSE06 and twice with dielectric-dependent PBE0, 6 runs (105 atoms): 681 to 1,047 s each on 16 vCPUs (Intel Xeon).", "melt and quench of the insulator on the channel with PET-MAD, 10 runs (291 atoms): 1,148 to 2,631 s each on 16 vCPUs (AMD EPYC).", "r²SCAN relaxation of the stack in our DFT code, 10 runs (381 atoms): 416 to 1,495 s each on 16 vCPUs (Intel Xeon)."]}